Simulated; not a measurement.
{"conductor": "IrAl (CsCl type)", "grain_boundary": "asymmetric 52.2° boundary (3 -4 0)/(2 -11 10) (Σ75)", "guest": "Ir in place of Al", "series": ["Ir in place of Al at the asymmetric 52.2° boundary (3 -4 0)/(2 -11 10) (Σ75) of IrAl (CsCl type)", "2.98 guests per nm² at the asymmetric 52.2° boundary (3 -4 0)/(2 -11 10) (Σ75) of IrAl (CsCl type)"], "method_of_the_energies": "Plane-wave PAW DFT in our DFT code, at 0 K, without vibrations or spin–orbit coupling. The periodic cell has 326 atoms, and two boundaries about 17 Å apart, which an inversion makes alike. r²SCAN relaxed its atoms (to 0.015 eV/Å, on a coarser mesh, and without the program's test for saddles) and its third vector. The energies are single points on a mesh of 16 k-points in the whole zone, in a single layer along the normal, with a Gaussian smearing of 0.15 eV extrapolated to none, and with the search for lower electronic states on. Those in PBEsol and RPBE are on r²SCAN's structures, scaled evenly to each method's own bulk volume. The plane waves fade out smoothly around 570 eV in r²SCAN, 450 eV in PBEsol and 450 eV in RPBE. The segregation energy is the mean cost of moving a guest to the boundary from the perfect crystal, so a negative one favours the boundary. In the perfect crystal the guest is the same antisite, which needn't be the way in which the crystal takes up that excess. That cell is fixed, and has 144 sites and 70 k-points. Any of the host's formula units that are gained or lost count at the bulk's energy. The clean boundary has the same cutoffs and k-points.", "method_of_the_resistance": "Landauer transmission at zero bias between two semi-infinite perfect crystals, from plane-wave PAW DFT in our DFT code, in r²SCAN, PBEsol, LAK (the meta-GGA of Lebeda, Aschebrock and Kümmel) and PBEsol+SOC (with spin–orbit coupling), all on one structure. The junction's potential comes from a slab of 465 atoms, with about 15 Å or more of each crystal, k-points that span 38 Å or more, a Gaussian smearing of 0.1 eV and no search for lower electronic states. Each crystal's potential comes from a bulk run of its own. The plane waves fade out smoothly around 570 eV in r²SCAN, 330 eV in PBEsol, 570 eV in LAK and 330 eV in PBEsol+SOC. The conductance per area, G, is averaged over the electrons' energies at 300 K, with the atoms at rest, and is summed over 50 inequivalent k-points in r²SCAN, on a fixed mesh of 12×8. With G₁ and G₂ the perfect crystals' ballistic conductances, the specific resistance is 1/G − (1/G₁ + 1/G₂)/2, a formula that takes the arriving electrons' directions to be randomised. 1 fΩ m² is 10⁻¹⁵ Ω m². The junction is one boundary of the periodic cell, cut midway to the next on each side, and not relaxed again. The program's second, refined self-consistent run was left out.", "structure_found_by": "The clean boundary is the lowest that r²SCAN relaxed after a search on learned potentials. Each of its repeats was given 4 guests. 4 independent searches, and one more from their best, made 8,454 trials on the learned NEP89 and PET-MAD-XS, many with annealing, that varied the guests' places and the host's atoms. The learned PET-MAD ranked the best, and another learned potential annealed the lowest again. r²SCAN relaxed 19 candidates, and this is the lowest that ended soundly, as the relaxation's mesh ranked them. No larger repeat was tried, and the search kept the boundary to a layer about 10 Å thick. The host could rebuild, so the added resistance includes any change of the host's own form, and the segregation energy any gain that the clean boundary's search had missed. A guest here is one more Ir atom and one Al atom fewer, on no fixed site.", "tests": "For three lone O and C atoms at such boundaries in Ru and Cu, finer meshes at the boundary changed the segregation energy by at most 0.025 eV (2.5%). A finer sum over k-points, with 15 Å of each crystal in place of 11, changed the added resistance by at most 3% of itself. Thicker grains weren't tested with a guest. Without one, grains about 1.7 times as thick changed the resistance by 7% in MoSi2, by 4% in Cu and by under 2% in seven other conductors. On 15 ordered grain boundaries in 11 conductors, 25 Å of each crystal in the slab changed the resistance by at most 0.5%. As a second code, SIESTA with TBtrans repeated 21 of our smaller general boundaries and faults in PBEsol, on the same structures and by the same formula. Of those, 9 had guests, and all were drawn at random. Our DFT code's whole resistance differed from SIESTA's by a median 0.9%, and by at most 19%.", "lab_check": "We found no usable measurement of what a known amount of an impurity adds to a boundary's resistance. On elemental metals' clean boundaries this method missed its lab check, as in earlier studies, since real polycrystals resisted up to several times as much. These energies haven't been compared with measurements.", "geometry": {"chosen": "At random, from the boundaries with unlike planes on the two sides that fit a small periodic cell, are turned by over 15° and lie over 10° from a symmetric one, leaving out those near Σ3 to Σ11. It stands for a general boundary, but isn't a draw from a real film's.", "lower grain": {"plane": "(3 -4 0)", "along_x": "[0 0 -1]"}, "upper grain": {"plane": "(2 -11 10)", "along_x": "[-1 -2 -2]"}, "disorientation_deg": 52.2, "that_smallest_equivalent_rotation's_axis_from_the_boundary's_normal_deg": 90, "sigma": 75, "largest_strain_of_either_grain_in_the_plane_percent": 0.0, "r²SCAN_lattice_constants_A": [2.994, 2.994, 2.994]}, "doubts": ["The added resistance includes any change of the host's own form, which wasn't told apart from the guests' effect.", "Some of these results are doubtful; see the notes after them."], "guests_per_nm2": 2.98, "Ir_atoms_beyond_the_formula's_per_nm2": 6.0, "segregation_energy_eV": {"r²SCAN": -1.97, "PBEsol": -1.74, "RPBE": -1.68}, "resistance": {"r²SCAN": {"specific_resistance_fOhm_m2": 8.51, "conductance_per_fOhm_m2": 0.08515, "perfect_crystal's_ballistic_conductance_per_fOhm_m2": {"lower grain": 0.307, "upper grain": 0.31}, "percent_of_channels_reflected": {"lower grain": 72.3, "upper grain": 72.6}, "percent_that_must_reflect_for_want_of_a_channel_at_the_same_wavevector_of_this_cell": {"lower grain": 14.0, "upper grain": 15.0}, "change_in_the_resistance_on_every_other_k_point_percent": -1.4}, "PBEsol": {"specific_resistance_fOhm_m2": 7.79, "conductance_per_fOhm_m2": 0.09209, "perfect_crystal's_ballistic_conductance_per_fOhm_m2": 0.326, "percent_of_channels_reflected": 71.7, "percent_that_must_reflect_for_want_of_a_channel_at_the_same_wavevector_of_this_cell": 13.0, "change_in_the_resistance_on_every_other_k_point_percent": -0.3}, "LAK": {"specific_resistance_fOhm_m2": 10.4, "conductance_per_fOhm_m2": 0.07181, "perfect_crystal's_ballistic_conductance_per_fOhm_m2": 0.281, "percent_of_channels_reflected": 74.5, "percent_that_must_reflect_for_want_of_a_channel_at_the_same_wavevector_of_this_cell": 16.0, "change_in_the_resistance_on_every_other_k_point_percent": 8.4}, "PBEsol+SOC": {"specific_resistance_fOhm_m2": 8.8, "conductance_per_fOhm_m2": 0.08289, "perfect_crystal's_ballistic_conductance_per_fOhm_m2": {"lower grain": 0.305, "upper grain": 0.308}, "percent_of_channels_reflected": {"lower grain": 72.8, "upper grain": 73.1}, "percent_that_must_reflect_for_want_of_a_channel_at_the_same_wavevector_of_this_cell": {"lower grain": 11.0, "upper grain": 12.0}, "change_in_the_resistance_on_every_other_k_point_percent": -1.2}}, "its_range_across_methods_as_percent_of_their_mean": 29.1, "resistivity_that_one_such_boundary_across_a_line_every_10_nm_would_add_uOhm_cm": {"r²SCAN": 85.1, "PBEsol": 77.9, "LAK": 104, "PBEsol+SOC": 88.0}, "the_clean_boundary": {"r²SCAN_energy_J_m2": 1.59, "specific_resistance_fOhm_m2": {"r²SCAN": 9.71, "PBEsol": 8.8, "LAK": 11.7, "PBEsol+SOC": 9.67}}, "added_resistance": {"fOhm_m2": {"r²SCAN": -1.21, "PBEsol": -1.01, "LAK": -1.37, "PBEsol+SOC": -0.87}, "as_percent_of_the_clean": {"r²SCAN": -12.4, "PBEsol": -11.5, "LAK": -11.7, "PBEsol+SOC": -9.0}, "agreement": "Every method has the resistance fall.", "fOhm_m2_on_every_other_k_point": {"r²SCAN": -0.94, "PBEsol": -0.94, "LAK": 0.08, "PBEsol+SOC": -0.57}}, "the_boundary": {"about": "In r²SCAN, against the perfect crystal with as many atoms, so that the excess volume and the changes in pairs include the change of composition. An atom is disturbed if its dozen or so nearest neighbours lie, as a root mean square, over 0.26 Å from their places on either side, where one of the wrong element counts as missing. A guest's neighbours reach to 1.25 times its shortest bond to another element, allowing for the atoms' sizes.", "the_guest_in_the_bulk": {"sort": "in an atom's place", "neighbours_A": [["Ir", 2.66], ["Ir", 2.66], ["Ir", 2.66], ["Ir", 2.66], ["Ir", 2.66], ["Ir", 2.66], ["Ir", 2.66], ["Ir", 2.66], ["Al", 2.93], ["Al", 2.94], ["Al", 2.94], ["Al", 2.95], ["Al", 2.96], ["Al", 2.96]], "Voronoi_volume_A3": 14.0, "Bader_charge_e": -0.47}, "host's_atoms_gained_by_each_repeat": 2, "with_the_guests": {"repeat's_area_A2": 134.4, "excess_volume_A3_per_A2": 0.46, "disturbed_atoms_per_nm2": 43.9, "thickness_of_their_layer_A": 7.0, "change_in_pairs_within_2.79_A_per_nm2": {"Al–Al": 3.0, "Al–Ir": -41.7, "Ir–Ir": 11.9}, "shortest_distances_A": {"Al–Al": {"here": 2.68, "in_the_bulk": 2.99}, "Al–Ir": {"here": 2.37, "in_the_bulk": 2.59}, "Ir–Ir": {"here": 2.52, "in_the_bulk": 2.99}}, "roomiest_hole's_distance_to_its_atoms_A": {"here": 2.15, "in_the_bulk": 1.67}}, "clean": {"repeat's_area_A2": 134.4, "excess_volume_A3_per_A2": 0.53, "disturbed_atoms_per_nm2": 37.9, "thickness_of_their_layer_A": 6.0, "change_in_pairs_within_2.79_A_per_nm2": {"Al–Al": 5.2, "Al–Ir": -31.2, "Ir–Ir": 5.2}, "shortest_distances_A": {"Al–Al": {"here": 2.58, "in_the_bulk": 2.99}, "Al–Ir": {"here": 2.35, "in_the_bulk": 2.59}, "Ir–Ir": {"here": 2.68, "in_the_bulk": 2.99}}, "roomiest_hole's_distance_to_its_atoms_A": {"here": 2.19, "in_the_bulk": 1.67}}}, "structure": {"repeat_in_the_plane_A": [[8.9808, 0.0, 0.0], [-2.9936, 14.968, 0.0]], "lower_crystal": {"fills_the_heights_below_A": -0.15, "vectors_A": [[-2.9936, 0.0, 0.0], [0.0, -14.968, 0.0], [0.0, -4.191, 0.5987]], "atoms_A": [["Ir", -1.497, 14.968, 0.0], ["Al", -2.994, 17.064, -0.299]]}, "atoms_between_A": [["Ir", 1.501, -0.001, -0.008], ["Ir", 4.49, 0.0, 0.0], ["Ir", 7.48, 0.001, 0.008], ["Al", -0.012, 12.881, 0.322], ["Al", 2.976, 12.879, 0.326], ["Al", 5.968, 12.88, 0.328], ["Ir", -1.519, 10.784, 0.597], ["Ir", 1.475, 10.784, 0.601], ["Ir", 4.468, 10.78, 0.61], ["Al", -0.019, 8.679, 0.88], ["Al", 2.977, 8.679, 0.881], ["Al", 5.978, 8.678, 0.889], ["Ir", 1.497, 6.586, 1.186], ["Ir", 4.497, 6.582, 1.191], ["Ir", 7.492, 6.581, 1.195], ["Al", 0.023, 4.484, 1.494], ["Al", 3.015, 4.483, 1.497], ["Al", 6.011, 4.485, 1.502], ["Ir", 1.525, 2.384, 1.753], ["Ir", 7.509, 2.381, 1.771], ["Ir", 4.517, 2.381, 1.772], ["Al", 0.023, 0.29, 2.097], ["Al", 5.999, 0.29, 2.122], ["Al", 2.993, 0.294, 2.125], ["Ir", -1.51, 13.182, 2.393], ["Ir", 1.484, 13.174, 2.408], ["Ir", 4.471, 13.176, 2.41], ["Al", -0.039, 11.083, 2.706], ["Al", 5.956, 11.086, 2.728], ["Al", 2.953, 11.088, 2.732], ["Ir", 4.453, 8.964, 2.943], ["Ir", 1.458, 8.976, 2.944], ["Ir", -1.523, 8.964, 2.947], ["Al", 2.974, 6.852, 3.301], ["Al", 0.009, 6.856, 3.336], ["Al", 5.994, 6.865, 3.339], ["Ir", 1.527, 4.761, 3.54], ["Ir", 4.523, 4.782, 3.552], ["Ir", 7.519, 4.774, 3.562], ["Al", 0.053, 2.684, 3.854], ["Al", 6.052, 2.689, 3.882], ["Al", 3.055, 2.682, 3.887], ["Ir", 7.539, 0.586, 4.169], ["Ir", 1.502, 0.615, 4.173], ["Ir", 4.523, 0.588, 4.177], ["Al", 5.962, 13.47, 4.564], ["Al", -0.005, 13.484, 4.571], ["Al", 2.974, 13.459, 4.63], ["Ir", -1.529, 11.388, 4.744], ["Ir", 4.427, 11.372, 4.766], ["Ir", 1.406, 11.373, 4.788], ["Al", 2.901, 9.236, 5.009], ["Al", 5.9, 9.262, 5.015], ["Al", -0.065, 9.254, 5.066], ["Ir", 1.501, 7.134, 5.322], ["Ir", 4.465, 7.144, 5.328], ["Ir", 7.47, 7.165, 5.355], ["Al", 3.047, 5.084, 5.726], ["Al", 6.101, 5.07, 5.746], ["Al", 0.066, 5.152, 5.849], ["Ir", 1.567, 3.005, 5.87], ["Ir", 4.623, 2.993, 5.877], ["Ir", 7.662, 3.011, 5.925], ["Al", 6.185, 0.887, 6.211], ["Al", 2.984, 0.898, 6.349], ["Ir", -1.506, 13.831, 6.531], ["Ir", 1.478, 13.842, 6.653], ["Ir", 4.489, 13.748, 6.691], ["Al", 0.033, 0.867, 6.735], ["Ir", -1.665, 9.569, 6.932], ["Al", 5.945, 11.677, 6.94], ["Ir", 4.283, 9.511, 6.978], ["Al", 2.565, 11.587, 7.047], ["Ir", 1.426, 9.285, 7.055], ["Ir", -0.149, 11.693, 7.271], ["Al", 5.818, 7.355, 7.459], ["Ir", 4.618, 5.175, 7.758], ["Ir", 1.676, 5.197, 7.821], ["Ir", 7.611, 5.563, 7.896], ["Al", 3.029, 3.086, 7.965], ["Ir", 4.855, 1.376, 8.105], ["Al", 6.493, 3.293, 8.138], ["Ir", 0.241, 2.879, 8.207], ["Al", 0.676, 7.358, 8.502], ["Ir", 3.267, 7.398, 8.6], ["Ir", 4.176, 11.876, 8.801], ["Al", 3.192, 14.406, 8.979], ["Al", -0.912, 13.381, 9.091], ["Ir", -1.526, 8.314, 9.112], ["Al", 0.11, 10.293, 9.213], ["Al", 5.083, 9.25, 9.214], ["Ir", 2.561, 9.907, 9.316], ["Ir", 6.717, 11.194, 9.341], ["Ir", 1.499, 12.589, 9.421], ["Ir", 5.609, 13.985, 9.597], ["Al", 0.935, 1.13, 9.785], ["Ir", 3.38, 0.367, 9.954], ["Ir", 7.323, 1.791, 10.056], ["Al", 3.873, 5.366, 10.223], ["Al", 4.834, 2.565, 10.225], ["Al", -0.164, 3.995, 10.287], ["Ir", 2.334, 3.242, 10.304], ["Ir", 6.332, 4.638, 10.429], ["Ir", 1.459, 6.008, 10.641], ["Al", -1.036, 6.577, 10.685], ["Ir", 5.435, 7.386, 10.925], ["Al", 2.972, 8.1, 10.966], ["Ir", 0.494, 8.749, 11.154], ["Al", 6.993, 9.511, 11.235], ["Ir", 4.51, 10.282, 11.349], ["Al", 1.959, 10.952, 11.395], ["Al", 5.967, 12.35, 11.475], ["Ir", -0.492, 11.607, 11.499], ["Ir", 3.453, 13.013, 11.599], ["Al", 0.965, 13.688, 11.67], ["Al", 7.916, 0.102, 11.814], ["Ir", -1.566, 14.393, 11.861], ["Ir", 5.415, 0.818, 12.069], ["Al", 2.893, 1.516, 12.099], ["Ir", 0.387, 2.217, 12.253], ["Al", 6.889, 2.913, 12.254], ["Ir", 4.391, 3.646, 12.45], ["Al", 1.917, 4.33, 12.522], ["Ir", -0.566, 5.005, 12.652], ["Al", 5.915, 5.692, 12.72], ["Ir", 3.443, 6.406, 12.873], ["Al", 0.97, 7.075, 12.931], ["Ir", -1.534, 7.776, 13.081], ["Al", 4.956, 8.507, 13.123], ["Ir", 2.473, 9.217, 13.284], ["Al", -0.028, 9.904, 13.329], ["Ir", 6.464, 10.614, 13.484], ["Al", 3.95, 11.346, 13.535], ["Ir", 1.457, 12.015, 13.669], ["Al", -1.045, 12.715, 13.707], ["Ir", 5.435, 13.4, 13.837], ["Al", 2.951, 14.091, 13.871], ["Ir", 0.439, 14.79, 14.036], ["Al", 0.937, 0.52, 14.084], ["Ir", 7.423, 1.217, 14.23], ["Al", 4.929, 1.916, 14.278], ["Ir", 2.434, 2.621, 14.433], ["Al", -0.062, 3.301, 14.512], ["Ir", 6.43, 4.01, 14.625], ["Al", 3.938, 4.715, 14.729], ["Ir", 1.439, 5.404, 14.85], ["Al", -1.05, 6.1, 14.941], ["Ir", 5.446, 6.804, 15.052], ["Al", 2.957, 7.502, 15.125], ["Ir", 0.463, 8.198, 15.241], ["Al", 6.948, 8.897, 15.328], ["Ir", 4.456, 9.603, 15.441], ["Al", 1.957, 10.302, 15.533], ["Ir", -0.537, 11.001, 15.635], ["Al", 5.941, 11.705, 15.728], ["Ir", 3.441, 12.403, 15.831], ["Al", 0.946, 13.106, 15.924], ["Ir", -1.552, 13.798, 16.024], ["Al", 4.935, 14.495, 16.105], ["Ir", 5.435, 0.225, 16.21], ["Al", 2.947, 0.92, 16.303], ["Ir", 0.454, 1.619, 16.414], ["Al", 6.936, 2.314, 16.509], ["Ir", 4.448, 3.019, 16.615], ["Al", 1.95, 3.713, 16.722]], "upper_crystal": {"fills_the_heights_above_A": 16.772, "vectors_A": [[-8.9808, 0.0, 0.0], [2.9936, -14.968, 0.0], [3.9915, 1.397, 0.1996]], "atoms_A": [["Ir", 4.445, 3.015, 16.622], ["Al", 1.951, 3.713, 16.722]]}}, "notes_on_the_results": {"doubts": ["In r²SCAN, PBEsol, LAK and PBEsol+SOC: a crystal's potential in the slab strays from its bulk's by over 0.15 eV somewhere, so the slab may be too short."]}, "run_times": ["search for the boundary's low forms, on the learned potentials NEP89, PET-MAD-XS and PET-MAD, 5 runs: 7,641 to 7,678 s each on 32 vCPUs (AMD EPYC).", "anneals by molecular dynamics, and relaxations with a learned potential, and not DFT, 3 runs (322 to 330 atoms): 745 to 841 s each on one shared H100.", "r²SCAN relaxation of a form of the boundary, in our DFT code, 6 runs (322 to 330 atoms): 272 to 803 s each on 32 vCPUs (AMD EPYC, AMD EPYC 9755, Intel Xeon).", "r²SCAN relaxation of a form of the boundary, in our DFT code, 13 runs (322 to 330 atoms): 22 to 35 s each on one H100.", "r²SCAN relaxation of the guest in the perfect crystal, in our DFT code (144 atoms): 12 s on one H100.", "r²SCAN single point of the perfect supercell, in our DFT code, 2 runs (144 atoms): 11 to 62 s each on one H100.", "r²SCAN single point of the guest in the perfect crystal, in our DFT code (144 atoms): 74 s on one H100.", "PBEsol relaxation of the bulk, in our DFT code (2 atoms): 7 s on one H200.", "PBEsol single point of the guest in the perfect crystal, in our DFT code (144 atoms): 49 s on one H100.", "PBEsol single point of the perfect supercell, in our DFT code (144 atoms): 48 s on one H100.", "RPBE relaxation of the bulk, in our DFT code (2 atoms): 13 s on one H200.", "RPBE single point of the guest in the perfect crystal, in our DFT code (144 atoms): 49 s on one H100.", "RPBE single point of the perfect supercell, in our DFT code (144 atoms): 27 s on one H100.", "r²SCAN single point of the bicrystal with its guests, in our DFT code (326 atoms): 167 s on one H100.", "r²SCAN single points of the grains' perfect crystals, in our DFT code (2 atoms): 16 s on one H100.", "PBEsol single point of the bicrystal with its guests, in our DFT code (326 atoms): 71 s on one H100.", "PBEsol single points of the grains' perfect crystals, in our DFT code (2 atoms): 11 s on one H200.", "RPBE single point of the bicrystal with its guests, in our DFT code (326 atoms): 78 s on one H100.", "RPBE single points of the grains' perfect crystals, in our DFT code (2 atoms): 16 s on one H200.", "r²SCAN single point of the bicrystal, in our DFT code (322 atoms): 141 s on one H200.", "PBEsol single point of the bicrystal, in our DFT code (322 atoms): 58 s on one H200.", "RPBE single point of the bicrystal, in our DFT code (322 atoms): 66 s on one H200.", "r²SCAN transmission in our DFT code, 2 runs (463 to 465 atoms): 790 to 897 s each on one H100.", "PBEsol transmission in our DFT code, 2 runs (463 to 465 atoms): 256 to 298 s each on one H100.", "LAK transmission in our DFT code, 2 runs (463 to 465 atoms): 869 to 934 s each on one H100.", "PBEsol+SOC transmission in our DFT code, 2 runs (463 to 465 atoms): 3,414 to 3,469 s each on one H100."]}